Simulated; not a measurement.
{"material": "amorphous SiO₂/largely crystalline HfO₂ with an oxide layer of 75% Ba and 25% Nb", "family": "dipole layers between amorphous silica and largely crystalline hafnia", "design": {"dopant": "Nb", "codopant": "Ba", "share": 75}, "added_cations_1e14_per_cm2": {"Ba": 5.44, "Nb": 1.81}, "method": "Learned potentials made this structure. NEP89 quenched the two films, and PET-MAD relaxed them, and then, with every mass set to 25 u, melted the middle of the stack at 5000 K, held it at 3200 K for 4.5 ps, cooled it to 1400 K in 9 ps and then to 100 K, and relaxed it. r²SCAN at 500 eV (PAW, Γ point, dipole correction) then relaxed it for up to 12 steps, towards 0.12 eV/Å. Atoms tagged 0 stayed where the potentials put them, and those tagged 2 moved as one body. The undoped stacks' and crystalline oxides' values were calculated beforehand in the DFT code, with the same PAW files. A threshold shift is the vacuum step of a blank, which is the same stack with a layer of HfO₂, less this stack's.", "check_against_measurements": "This method missed its check: for six elements, differences between mean shifts were 0.32 V off, where 0.25 was allowed and predicting no change gives 0.44. That supports a large change's direction, and not its size. The other quantities are unchecked. No measured shift was compared for Ba. No measured shift was compared for Nb.", "limits": "There is no silicon channel, gate metal or fixed charge, and the layer was put at the interface by hand. The potentials have no explicit long-range electrostatics. PET-MAD's energies favour large dipoles more than r²SCAN's do, so it probably exaggerates differences between layers. The slab's free faces can set its gap. The melt's height is fixed by an assumed volume for each oxide, which the added thickness mostly repeats.", "note": "This is one small glass. Its step scatters from glass to glass by 0.6 to 1.2 V, depending on the layer, so only the mean of many is a prediction. A state's shares are as the DFT code divides it among the atoms, and another division would give other shares.", "zero_of_the_shifts": "The blank only adds HfO₂ to HfO₂, which should shift nothing, yet its vacuum step lies 0.26 ± 0.05 V from that of the stack with no layer, for an unknown cause. So the zero of these shifts is unsure by about that much, and those from the blank were mostly more negative than the measured ones.", "threshold_shift_of_all_cells_V": {"mean": -1.18, "standard_error": 0.075, "cells": 127, "mean_from_the_stack_with_no_layer": -0.92}, "r2SCAN": {"vacuum_step_hafnia_less_silica_eV": -0.8, "slab_gap_eV": 3.901, "highest_filled_state_shares": {"O": 0.94, "Si": 0.03, "Hf": 0.0, "Ba": 0.01, "Nb": 0.01}, "lowest_empty_state_shares": {"O": 0.34, "Si": 0.01, "Hf": 0.07, "Ba": 0.01, "Nb": 0.57}, "threshold_shift_V": -0.49, "largest_force_left_eV_per_angstrom": 0.421, "dopants": {"Ba": {"effective_coordination_number": 5.47, "oxygen_bond_angstrom": 2.737, "share_of_its_oxygens_on_Si": 0.59, "share_of_its_oxygens_on_Hf": 0.34}, "Nb": {"effective_coordination_number": 4.11, "oxygen_bond_angstrom": 1.895, "share_of_its_oxygens_on_Si": 0.25, "share_of_its_oxygens_on_Hf": 0.25}}, "Si_O_Si_bridges": 43, "oxygens_on_one_Si": 10, "O_O_bonds": 0}, "structure_from_the_learned_potentials": {"cell_angstrom": [10.5, 10.5, 30.0], "elements": "O O O Si O Si Si Si Si O O O Si O O Si O O Si O Si O O Si O Si O Si O Si O O O O O Si O O Si O Si O O O O O O Si O O O O O O O Si O Si Si Si Si O Si O O O O O Si O O O O Hf O Hf Hf O O O O O O O O O Hf Hf O O O Hf O Hf O O O O Hf O Hf O O O Hf O Hf Hf O O O O Hf Hf Hf O Hf Hf O Hf O O O Hf Hf Hf O O O Hf O Hf O O O O O O O O Hf O O O Ba Ba O O O Ba Ba O Nb O O O Ba Nb O O O Ba O", "tags": "1010011110010111110000110000100011111101010100100001000111101011010101002212212212222111212111222221221121112122122111121111221212211121211112221111111111111111111", "positions_angstrom": [[3.049, 5.44, 10.288], [8.64, 5.703, 7.738], [1.986, 9.729, 9.322], [5.654, 4.928, 6.928], [6.681, 10.021, 9.038], [5.901, 0.925, 9.326], [2.004, 6.395, 16.273], [1.211, 0.78, 13.106], [1.813, 4.907, 9.461], [6.353, 4.644, 8.375], [8.553, 8.902, 7.62], [6.533, 3.654, 15.274], [1.719, 0.686, 8.719], [8.355, 0.799, 12.29], [7.561, 6.191, 12.092], [9.003, 10.007, 13.074], [4.534, 1.138, 10.235], [9.499, 2.323, 10.445], [2.967, 1.622, 6.15], [2.766, 3.223, 5.839], [8.082, 9.222, 9.117], [2.188, 3.916, 8.208], [7.945, 7.867, 9.992], [0.53, 2.557, 10.856], [8.873, 7.211, 5.591], [7.969, 4.474, 8.585], [9.904, 9.843, 5.579], [2.728, 4.519, 6.793], [8.258, 8.685, 12.47], [0.227, 0.651, 6.12], [0.451, 7.987, 6.96], [4.494, 1.259, 5.657], [7.719, 3.864, 12.725], [8.984, 10.314, 9.933], [8.148, 4.585, 10.163], [3.007, 8.514, 9.41], [1.482, 1.614, 9.976], [5.818, 7.746, 11.529], [8.563, 2.838, 6.197], [0.657, 2.194, 12.424], [8.208, 5.837, 6.167], [7.021, 1.741, 10.206], [2.876, 1.287, 7.744], [4.441, 2.225, 12.686], [8.455, 3.114, 7.811], [5.592, 3.574, 6.063], [2.406, 6.113, 14.764], [9.53, 8.482, 6.406], [0.432, 0.506, 7.736], [6.58, 5.996, 6.12], [1.726, 0.815, 5.458], [1.261, 1.035, 14.666], [4.114, 5.325, 7.054], [0.811, 6.047, 8.747], [7.326, 1.817, 5.782], [7.44, 7.68, 11.53], [4.868, 9.989, 12.121], [4.075, 0.928, 11.876], [4.636, 8.729, 11.138], [1.43, 6.865, 7.495], [8.451, 1.154, 10.716], [1.761, 5.754, 6.344], [8.544, 4.885, 11.759], [0.929, 4.035, 10.474], [8.563, 4.352, 5.511], [3.09, 8.1, 11.055], [5.712, 1.647, 7.895], [4.562, 8.982, 9.5], [5.797, 2.002, 6.324], [10.007, 5.272, 12.059], [2.737, 7.598, 8.125], [9.898, 2.016, 5.816], [8.289, 2.984, 22.729], [9.763, 9.983, 24.113], [1.635, 10.1, 18.745], [9.765, 2.983, 24.113], [1.926, 8.233, 23.01], [4.453, 4.686, 20.665], [0.559, 4.731, 24.481], [3.039, 6.483, 22.726], [9.747, 1.482, 20.066], [5.76, 6.485, 22.532], [8.618, 1.234, 24.542], [3.366, 4.733, 24.54], [8.287, 6.486, 22.73], [2.471, 7.871, 16.906], [5.599, 2.998, 20.305], [2.705, 8.208, 18.887], [0.558, 8.234, 24.484], [0.316, 6.591, 16.304], [5.758, 9.984, 22.532], [5.668, 10.11, 20.417], [3.742, 1.065, 17.022], [0.235, 6.45, 20.411], [0.512, 2.982, 22.525], [5.807, 1.233, 24.489], [3.041, 2.984, 22.725], [8.618, 8.236, 24.542], [4.512, 2.982, 24.116], [4.471, 1.297, 20.384], [7.176, 1.235, 23.017], [3.365, 1.234, 24.539], [6.879, 6.418, 18.89], [9.62, 8.224, 20.684], [7.177, 4.734, 23.016], [6.881, 9.952, 18.766], [5.617, 6.354, 20.441], [0.35, 10.019, 20.353], [0.509, 9.982, 22.526], [1.723, 4.723, 20.879], [0.51, 6.484, 22.527], [8.619, 4.736, 24.541], [8.244, 8.196, 19.118], [7.174, 8.235, 23.019], [1.928, 4.732, 23.01], [8.459, 8.086, 17.028], [2.978, 4.773, 19.123], [3.14, 1.263, 18.782], [4.312, 3.202, 18.696], [4.51, 9.983, 24.116], [1.69, 8.321, 20.791], [8.672, 4.618, 17.165], [8.968, 5.37, 14.64], [8.145, 4.804, 19.112], [1.927, 1.234, 23.01], [9.763, 6.484, 24.113], [6.684, 8.237, 20.804], [5.807, 4.733, 24.486], [4.169, 9.536, 19.256], [4.51, 6.482, 24.116], [5.762, 2.983, 22.532], [8.172, 1.087, 18.839], [9.732, 4.497, 20.314], [1.556, 6.448, 18.999], [3.365, 8.233, 24.538], [4.071, 6.733, 19.258], [0.558, 1.234, 24.481], [6.965, 1.186, 20.845], [9.373, 6.507, 18.88], [9.453, 9.851, 18.842], [0.58, 2.923, 20.446], [3.038, 9.984, 22.726], [8.287, 9.984, 22.729], [5.806, 8.233, 24.491], [0.245, 9.739, 16.408], [9.051, 2.626, 14.924], [1.783, 2.935, 18.855], [6.96, 4.748, 20.881], [5.159, 5.227, 13.449], [3.854, 3.165, 15.42], [1.582, 6.397, 12.539], [8.697, 10.157, 14.617], [6.786, 5.109, 14.24], [2.68, 5.14, 17.119], [2.552, 0.438, 12.236], [7.2, 2.969, 18.963], [6.621, 9.582, 16.055], [8.91, 6.247, 16.266], [0.125, 10.042, 12.77], [8.472, 1.176, 16.963], [1.659, 1.174, 20.922], [5.195, 4.181, 11.124], [6.977, 6.584, 15.475]]}, "structure_after_r2SCAN": {"cell_angstrom": [10.5, 10.5, 30.0], "elements": "O O O Si O Si Si Si Si O O O Si O O Si O O Si O Si O O Si O Si O Si O Si O O O O O Si O O Si O Si O O O O O O Si O O O O O O O Si O Si Si Si Si O Si O O O O O Si O O O O Hf O Hf Hf O O O O O O O O O Hf Hf O O O Hf O Hf O O O O Hf O Hf O O O Hf O Hf Hf O O O O Hf Hf Hf O Hf Hf O Hf O O O Hf Hf Hf O O O Hf O Hf O O O O O O O O Hf O O O Ba Ba O O O Ba Ba O Nb O O O Ba Nb O O O Ba O", "tags": "1010011110010111110000110000100011111101010100100001000111101011010101002212212212222111212111222221221121112122122111121111221212211121211112221111111111111111111", "positions_angstrom": [[3.084, 5.471, 10.258], [8.64, 5.703, 7.738], [2.112, 9.749, 9.318], [5.654, 4.928, 6.928], [6.681, 10.021, 9.038], [5.922, 0.917, 9.319], [2.213, 6.014, 16.06], [1.308, 0.619, 13.035], [1.856, 4.918, 9.443], [6.353, 4.644, 8.375], [8.553, 8.902, 7.62], [6.5, 3.445, 15.255], [1.719, 0.686, 8.719], [8.426, 0.827, 12.315], [8.031, 6.213, 12.07], [8.98, 9.993, 13.105], [4.549, 1.016, 10.208], [9.508, 2.32, 10.434], [2.967, 1.622, 6.15], [2.766, 3.223, 5.839], [8.082, 9.222, 9.117], [2.188, 3.916, 8.208], [7.954, 7.851, 9.956], [0.521, 2.59, 10.91], [8.873, 7.211, 5.591], [7.969, 4.474, 8.585], [9.904, 9.843, 5.579], [2.728, 4.519, 6.793], [8.193, 8.732, 12.43], [0.227, 0.651, 6.12], [0.451, 7.987, 6.96], [4.494, 1.259, 5.657], [7.459, 3.829, 12.623], [8.981, 10.299, 9.949], [8.183, 4.558, 10.154], [3.057, 8.468, 9.43], [1.435, 1.638, 9.952], [5.893, 7.501, 11.555], [8.563, 2.838, 6.197], [0.755, 2.04, 12.411], [8.208, 5.837, 6.167], [7.028, 1.722, 10.224], [2.876, 1.287, 7.744], [4.477, 1.988, 12.692], [8.455, 3.114, 7.811], [5.592, 3.574, 6.063], [2.476, 5.801, 14.508], [9.53, 8.482, 6.406], [0.432, 0.506, 7.736], [6.58, 5.996, 6.12], [1.726, 0.815, 5.458], [1.532, 0.865, 14.579], [4.114, 5.325, 7.054], [0.811, 6.047, 8.747], [7.326, 1.817, 5.782], [7.527, 7.606, 11.505], [4.956, 9.806, 12.061], [4.12, 0.722, 11.828], [4.7, 8.496, 11.143], [1.43, 6.865, 7.495], [8.473, 1.149, 10.728], [1.761, 5.754, 6.344], [8.543, 4.673, 11.77], [1.03, 4.047, 10.498], [8.563, 4.352, 5.511], [3.098, 8.017, 11.073], [5.712, 1.647, 7.895], [4.659, 8.744, 9.509], [5.797, 2.002, 6.324], [10.004, 4.44, 12.22], [2.737, 7.598, 8.125], [9.898, 2.016, 5.816], [8.624, 2.558, 22.513], [10.098, 9.557, 23.898], [1.952, 9.665, 18.571], [10.099, 2.557, 23.898], [2.26, 7.807, 22.795], [4.767, 4.263, 20.424], [0.893, 4.305, 24.265], [3.373, 6.057, 22.51], [10.05, 1.014, 20.061], [6.094, 6.059, 22.316], [8.952, 0.808, 24.326], [3.701, 4.307, 24.324], [8.622, 6.06, 22.514], [2.745, 7.457, 16.696], [5.907, 2.572, 20.087], [3.0, 7.784, 18.679], [0.893, 7.808, 24.268], [0.523, 6.183, 16.158], [6.093, 9.557, 22.317], [6.017, 9.702, 20.195], [4.027, 0.506, 16.878], [0.539, 6.006, 20.199], [0.847, 2.556, 22.31], [6.141, 0.807, 24.273], [3.375, 2.557, 22.51], [8.953, 7.809, 24.327], [4.847, 2.556, 23.9], [4.804, 0.854, 20.162], [7.51, 0.808, 22.802], [3.7, 0.808, 24.323], [7.171, 6.009, 18.67], [9.956, 7.789, 20.507], [7.512, 4.308, 22.8], [7.219, 9.612, 18.522], [5.915, 5.938, 20.215], [0.681, 9.593, 20.181], [0.844, 9.556, 22.311], [2.045, 4.29, 20.65], [0.845, 6.058, 22.311], [8.954, 4.31, 24.325], [8.563, 7.82, 18.976], [7.508, 7.809, 22.803], [2.262, 4.306, 22.795], [8.742, 7.801, 16.876], [3.277, 4.356, 18.884], [3.419, 0.841, 18.628], [4.574, 2.752, 18.48], [4.844, 9.557, 23.901], [2.029, 7.877, 20.588], [8.854, 4.285, 16.929], [8.966, 5.275, 14.491], [8.427, 4.384, 18.895], [2.261, 0.808, 22.794], [10.098, 6.058, 23.898], [7.035, 7.826, 20.584], [6.142, 4.307, 24.27], [4.53, 9.016, 19.101], [4.845, 6.056, 23.9], [6.096, 2.556, 22.316], [8.584, 0.728, 18.698], [10.048, 4.054, 20.046], [1.837, 6.028, 18.781], [3.7, 7.807, 24.322], [4.36, 6.278, 19.018], [0.892, 0.808, 24.266], [7.292, 0.789, 20.654], [9.647, 6.11, 18.673], [9.765, 9.45, 18.706], [0.89, 2.494, 20.234], [3.372, 9.558, 22.51], [8.621, 9.558, 22.514], [6.14, 7.807, 24.275], [0.442, 9.628, 16.259], [9.161, 2.484, 14.845], [2.053, 2.489, 18.612], [7.268, 4.343, 20.661], [5.224, 5.241, 13.426], [3.906, 2.624, 15.337], [1.37, 6.186, 12.462], [8.635, 10.094, 14.641], [6.769, 4.94, 14.29], [2.91, 4.739, 16.864], [2.592, 0.219, 12.11], [7.486, 2.552, 18.75], [6.478, 8.847, 15.99], [9.112, 5.995, 16.177], [0.115, 9.949, 12.823], [9.42, 1.166, 17.056], [2.027, 0.761, 20.693], [5.145, 4.067, 11.181], [7.027, 6.386, 15.548]]}, "run_times": ["melt and quench of 2 cells with the learned potential PET-MAD, 64 runs (163 atoms): 2,901 to 10,385 s each on 4 vCPUs (AMD EPYC, Intel Xeon).", "r²SCAN relaxation, 127 runs (163 atoms): 127 to 1,508 s each on 16 vCPUs (AMD EPYC, Intel Xeon).", "HSE06 single point, 4 runs (163 atoms): 476 to 915 s each on 16 vCPUs (AMD EPYC, Intel Xeon)."]}